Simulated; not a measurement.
{"material": "HfPd₃ on diamond(001)", "family": "contacts to diamond", "design": {"semiconductor": "diamond", "face": "(001)", "contact": "HfPd3", "termination": null}, "name": "HfPd₃ on diamond(001)", "semiconductor": "diamond", "semiconductor_face": "(001)", "contact": "HfPd3", "contact_structure": "relaxed from COD 1523506", "contact_space_group": "P6_3/mmc", "spin": "none, so any magnetic order is left out", "terminating_element": null, "segregated_element": null, "method": "Periodic cells of alternating semiconductor and contact, each with two interfaces and its own orientation of the contact, which takes the strain. The learned potential PET-MAD chose each cell's endings and arrangement. Our DFT code then relaxed all but the semiconductor's middle in r²SCAN (PAW, 480 eV). A barrier joins r²SCAN's Fermi level to the bulk's HSE06 band edges through the electrostatic potential in that middle, with spin–orbit coupling in the valence edge. It and the interface energy are means of the cell's two interfaces. The interface energy is against the bulk semiconductor and the strained contact, whose strain energy is the learned potential's, at the chemical potentials given, which are in the middle of any range that is left free, and against the pure element for any added atoms. That with no reservoir has each cell at the potentials that favour it least, of those that the two crystals allow. A relaxation has settled once its forces are under 0.12 eV/Å and the next step promises under 0.03 eV, or once they are under 0.35 eV/Å and two steps have gained under 0.03 eV.", "check_against_measurements": {"summary": "This method failed its comparison with measurements on such contacts. Against published hole barriers of 38 contacts on bare or terminated diamond, it was 0.62 eV off (root mean square), and 0.31 eV too high on average. The difference between two contacts or terminations was 0.66 eV off, which ties with the 0.67 eV of predicting none. Compounds and interface energies are unchecked. That comparison came before terminated faces were made to keep their order, and a rerun of most of those cases was no better. The calculated gap is 5.30 eV, against a measured 5.47 (as quoted by Baumann and Nemanich, Journal of Applied Physics 83, 2072, 1998). So these values are this method's, and aren't known to be a real contact's.", "properties": {}}, "notes": ["with one cell, the barrier is that of the arrangement found, and another search could give a different one", "every interface is clean and at 0 K; the search lets the outer 3 to 4 Å of each crystal mix, which for a reactive metal can take up most or all of the contact, as that may be only 11 Å thick", "the search is short and can miss the lowest arrangement, and the barriers have no image lowering or band bending", "the k-mesh is shifted to leave out the zone's centre, so states at a band's very edge aren't sampled; a negative barrier means that the Fermi level lies in the band, and its size is rough", "VASP supplied the band edges' small steps from the k-mesh to the true extrema, and the spin–orbit shift"], "electron_barrier_eV": 4.34, "hole_barrier_eV": 0.96, "hse06_band_gap_eV": 5.3, "interface_energy_J_per_m2": 4.7, "interface_energy_with_no_reservoir_J_per_m2": 5.12, "values_are": "means over the cells", "cells_without_a_result": 0, "barrier_standard_error_eV": 0.14, "barrier_standard_error_is": "from the 0.14 eV by which such a contact's cells usually scatter", "chemical_potentials_against_the_elements_eV": {"C": 0.0, "Hf": -1.78, "Pd": -0.59}, "cells": [{"contact_face": "(10-11)", "contact_strains_percent": [1.8, -4.4], "area_angstrom2": 57.1, "formula": "C162Hf15Pd40", "electron_barrier_eV": 4.34, "hole_barrier_eV": 0.96, "interface_energy_J_per_m2": 4.7, "k_mesh": [6, 4, 1], "largest_force_eV_per_angstrom": 0.297, "relaxation_settled": true, "thickest_mixed_layer_angstrom": 0.0, "contact_atoms": 55, "contact_atoms_over_3.6_angstrom_from_the_semiconductors": 40, "structure_from_the_learned_potential": {"lattice_angstrom": [[2.518, 5.035, 0.0], [-10.071, 2.518, 0.0], [1.361, 1.12, 31.993]], "species": ["Pd", "Pd", "Pd", "Hf", "Pd", "Pd", "Pd", "Pd", "Hf", "Pd", "Hf", "Pd", "Pd", "Pd", "Hf", "C", "C", "C", "C", "C", "C", "C", "C", "C", "C", "C", "C", "C", "C", "C", "C", "C", "C", "C", "C", "C", "C", "C", "C", "C", "C", "C", "C", "C", "C", "C", "C", "C", "C", "C", "C", "C", "C", "C", "C", "C", "C", "C", "C", "C", "C", "C", "C", "C", "C", "C", "C", "C", "C", "C", "C", "C", "C", "C", "C", "C", "C", "C", "C", "C", "C", "C", "C", "C", "C", "C", "C", "C", "C", "C", "C", "C", "C", "C", "C", "C", "C", "C", "C", "C", "C", "C", "C", "C", "C", "C", "C", "C", "C", "C", "C", "C", "C", "C", "C", "C", "C", "C", "C", "C", "C", "C", "C", "C", "C", "C", "C", "C", "C", "C", "C", "C", "C", "C", "C", "C", "C", "C", "C", "C", "C", "C", "C", "C", "C", "C", "C", "C", "C", "C", "C", "C", "C", "C", "C", "C", "C", "C", "C", "C", "C", "C", "C", "C", "C", "C", "C", "C", "C", "C", "C", "C", "C", "C", "C", "C", "C", "Pd", "Pd", "Hf", "Hf", "Hf", "Pd", "Pd", "Pd", "Pd", "Pd", "Pd", "Hf", "Pd", "Pd", "Pd", "Pd", "Pd", "Hf", "Pd", "Pd", "Hf", "Pd", "Hf", "Pd", "Pd", "Pd", "Hf", "Pd", "Pd", "Pd", "Pd", "Pd", "Pd", "Hf", "Pd", "Pd", "Hf", "Pd", "Hf", "Pd"], "cartesian_positions_angstrom": [[-2.659, 2.787, -12.262], [-1.416, 5.244, -12.203], [-0.404, 1.359, -12.054], [-5.272, 2.594, -11.965], [-4.086, 5.149, -11.949], [0.874, 3.923, -11.944], [-8.032, 2.532, -11.727], [-6.774, 5.138, -11.715], [-8.792, 4.547, -10.043], [-1.078, 3.258, -9.976], [-2.615, 0.903, -9.817], [-7.63, 7.215, -9.804], [-3.736, 3.393, -9.743], [-6.394, 3.443, -9.606], [-5.129, 5.99, -9.505], [-6.305, 5.024, -8.01], [-1.254, 5.473, -7.983], [-1.24, 2.123, -7.975], [-1.244, 0.467, -7.963], [-3.763, 2.113, -7.953], [-3.773, 5.417, -7.952], [-8.831, 2.939, -7.937], [-6.316, 2.163, -7.931], [-8.799, 4.602, -7.905], [-2.514, 5.128, -7.18], [0.0, 5.122, -7.156], [-5.046, 5.073, -7.145], [-5.039, 2.428, -7.143], [-7.532, 4.979, -7.154], [-2.499, 2.448, -7.143], [0.014, 2.429, -7.128], [-0.015, 0.106, -7.114], [-7.568, 2.508, -7.107], [-2.515, 3.783, -6.336], [0.004, 3.777, -6.324], [-5.01, 3.749, -6.286], [-7.574, 6.311, -6.284], [-5.097, 6.305, -6.196], [-7.499, 3.766, -6.193], [-5.042, 1.261, -6.165], [-2.513, 1.264, -6.157], [-0.004, 1.267, -6.13], [-1.26, 3.783, -5.411], [-3.758, 3.769, -5.384], [1.252, 3.78, -5.379], [-6.328, 6.299, -5.34], [-6.266, 3.776, -5.342], [-3.799, 6.286, -5.324], [-8.795, 3.785, -5.305], [-3.782, 1.261, -5.31], [-1.264, 1.265, -5.293], [-3.782, 5.027, -4.462], [-8.806, 5.051, -4.45], [-1.266, 5.027, -4.456], [-6.292, 5.037, -4.446], [-3.769, 2.523, -4.448], [-1.262, 2.535, -4.457], [-6.293, 2.514, -4.444], [-8.817, 2.527, -4.44], [1.256, 5.028, -4.45], [-7.553, 2.518, -3.561], [-7.553, 5.036, -3.561], [-5.036, 2.518, -3.561], [-5.036, 5.036, -3.561], [-2.518, 2.518, -3.561], [-2.518, 5.036, -3.561], [0.0, 0.0, -3.561], [0.0, 2.518, -3.561], [0.0, 5.036, -3.561], [-7.553, 3.777, -2.67], [-7.553, 6.294, -2.67], [-5.036, 3.777, -2.67], [-5.036, 6.294, -2.67], [-2.518, 3.777, -2.67], [-5.036, 1.259, -2.67], [0.0, 1.259, -2.67], [0.0, 3.777, -2.67], [-2.518, 1.259, -2.67], [-3.777, 6.294, -1.78], [-6.294, 3.777, -1.78], [-3.777, 1.259, -1.78], [-3.777, 3.777, -1.78], [-1.259, 1.259, -1.78], [-1.259, 3.777, -1.78], [-6.294, 6.294, -1.78], [-8.812, 3.777, -1.78], [1.259, 3.777, -1.78], [-6.294, 2.518, -0.89], [-6.294, 5.036, -0.89], [-3.777, 2.518, -0.89], [-3.777, 5.036, -0.89], [-1.259, 2.518, -0.89], [-1.259, 5.036, -0.89], [-8.812, 2.518, -0.89], [1.259, 2.518, -0.89], [1.259, 5.036, -0.89], [-2.518, 5.036, 0.0], [-5.036, 2.518, 0.0], [0.0, 5.036, 0.0], [-2.518, 2.518, 0.0], [0.0, 0.0, 0.0], [0.0, 2.518, 0.0], [-5.036, 5.036, 0.0], [-7.553, 2.518, 0.0], [-7.553, 5.036, 0.0], [-2.518, 6.294, 0.89], [-5.036, 3.777, 0.89], [-2.518, 1.259, 0.89], [-2.518, 3.777, 0.89], [0.0, 1.259, 0.89], [0.0, 3.777, 0.89], [-5.036, 6.294, 0.89], [-7.553, 3.777, 0.89], [-7.553, 6.294, 0.89], [-1.259, 3.777, 1.78], [-3.777, 1.259, 1.78], [1.259, 3.777, 1.78], [-1.259, 1.259, 1.78], [-6.294, 6.294, 1.78], [-8.812, 3.777, 1.78], [-3.777, 3.777, 1.78], [-3.777, 6.294, 1.78], [-6.294, 3.777, 1.78], [-1.259, 5.036, 2.67], [-3.777, 2.518, 2.67], [1.259, 5.036, 2.67], [-1.259, 2.518, 2.67], [-8.812, 2.518, 2.67], [1.259, 2.518, 2.67], [-3.777, 5.036, 2.67], [-6.294, 2.518, 2.67], [-6.294, 5.036, 2.67], [0.0, 2.518, 3.561], [0.0, 5.036, 3.561], [-7.553, 5.036, 3.561], [0.0, 0.0, 3.561], [-5.036, 5.036, 3.561], [-7.553, 2.518, 3.561], [-2.518, 2.518, 3.561], [-2.518, 5.036, 3.561], [-5.036, 2.518, 3.561], [-7.559, 3.776, 4.391], [-0.014, 1.259, 4.402], [-5.007, 3.778, 4.425], [-2.543, 1.263, 4.429], [-2.549, 6.294, 4.465], [-2.485, 3.771, 4.475], [-5.048, 6.291, 4.49], [-7.549, 6.294, 4.484], [0.009, 3.782, 4.506], [-6.285, 3.775, 5.226], [-8.822, 3.773, 5.237], [-1.268, 1.269, 5.26], [-3.852, 1.29, 5.342], [-3.71, 3.773, 5.352], [-3.799, 6.313, 5.393], [-6.309, 6.29, 5.405], [1.274, 3.778, 5.422], [-1.237, 3.771, 5.442], [-6.296, 2.607, 6.197], [-6.298, 4.932, 6.214], [-8.806, 2.593, 6.223], [-8.804, 4.947, 6.234], [-3.766, 2.521, 6.276], [1.262, 5.135, 6.249], [-1.253, 2.431, 6.28], [-3.756, 5.015, 6.313], [-1.282, 5.106, 6.316], [-7.531, 2.953, 6.968], [-7.547, 4.549, 7.005], [0.032, 2.056, 7.037], [0.01, 0.479, 7.034], [-5.069, 4.635, 7.033], [0.014, 5.499, 7.054], [-5.048, 2.889, 7.062], [-2.509, 2.061, 7.101], [-2.553, 5.061, 7.257], [-5.316, 1.711, 8.865], [-6.832, 5.284, 8.878], [-0.989, 4.793, 8.89], [-4.214, 4.252, 8.968], [-8.057, 2.736, 9.017], [0.396, 2.547, 9.096], [1.864, 5.091, 9.113], [-2.303, 2.357, 9.246], [-6.364, 3.485, 10.934], [-5.09, 6.023, 10.944], [-2.692, 4.742, 11.223], [-7.886, 5.888, 11.312], [-4.029, 2.229, 11.33], [-9.136, 3.379, 11.401], [-1.784, 0.743, 11.558], [-0.501, 3.218, 11.578], [-6.074, 1.706, 13.097], [-4.777, 4.218, 13.107], [-6.25, 6.606, 13.479], [-2.443, 2.879, 13.465], [-1.213, 5.405, 13.446], [-7.494, 4.101, 13.483], [-0.15, 1.477, 13.803], [1.119, 4.003, 13.838], [-3.223, 4.935, 15.301], [-4.48, 2.452, 15.305], [-7.179, 2.311, 15.648], [-0.89, 3.58, 15.655], [-2.161, 1.056, 15.648], [-5.919, 4.829, 15.658], [-7.368, 7.22, 15.983], [-8.62, 4.741, 15.989], [-2.901, 3.133, 17.471], [-1.654, 5.672, 17.515], [-5.583, 3.026, 17.818], [0.678, 4.315, 17.827], [-0.574, 1.767, 17.804], [-4.33, 5.535, 17.831], [-7.056, 5.469, 18.187], [-8.294, 2.932, 18.167]]}, "structure_relaxed_in_r2scan": {"lattice_angstrom": [[2.518, 5.035, 0.0], [-10.071, 2.518, 0.0], [1.455, 0.905, 31.896]], "species": ["Pd", "Pd", "Pd", "Hf", "Pd", "Pd", "Pd", "Pd", "Hf", "Pd", "Hf", "Pd", "Pd", "Pd", "Hf", "C", "C", "C", "C", "C", "C", "C", "C", "C", "C", "C", "C", "C", "C", "C", "C", "C", "C", "C", "C", "C", "C", "C", "C", "C", "C", "C", "C", "C", "C", "C", "C", "C", "C", "C", "C", "C", "C", "C", "C", "C", "C", "C", "C", "C", "C", "C", "C", "C", "C", "C", "C", "C", "C", "C", "C", "C", "C", "C", "C", "C", "C", "C", "C", "C", "C", "C", "C", "C", "C", "C", "C", "C", "C", "C", "C", "C", "C", "C", "C", "C", "C", "C", "C", "C", "C", "C", "C", "C", "C", "C", "C", "C", "C", "C", "C", "C", "C", "C", "C", "C", "C", "C", "C", "C", "C", "C", "C", "C", "C", "C", "C", "C", "C", "C", "C", "C", "C", "C", "C", "C", "C", "C", "C", "C", "C", "C", "C", "C", "C", "C", "C", "C", "C", "C", "C", "C", "C", "C", "C", "C", "C", "C", "C", "C", "C", "C", "C", "C", "C", "C", "C", "C", "C", "C", "C", "C", "C", "C", "C", "C", "C", "Pd", "Pd", "Hf", "Hf", "Hf", "Pd", "Pd", "Pd", "Pd", "Pd", "Pd", "Hf", "Pd", "Pd", "Pd", "Pd", "Pd", "Hf", "Pd", "Pd", "Hf", "Pd", "Hf", "Pd", "Pd", "Pd", "Hf", "Pd", "Pd", "Pd", "Pd", "Pd", "Pd", "Hf", "Pd", "Pd", "Hf", "Pd", "Hf", "Pd"], "cartesian_positions_angstrom": [[-2.733, 3.056, -12.177], [-1.51, 5.494, -12.123], [-0.54, 1.551, -11.976], [-5.363, 2.854, -11.948], [-4.183, 5.415, -11.927], [0.768, 4.115, -11.92], [-8.168, 2.734, -11.693], [-6.883, 5.357, -11.677], [-8.941, 4.73, -10.009], [-1.098, 3.574, -9.812], [-2.664, 1.183, -9.809], [-7.734, 7.284, -9.766], [-3.783, 3.732, -9.7], [-6.5, 3.678, -9.601], [-5.102, 6.224, -9.479], [-6.302, 5.052, -7.979], [-1.238, 5.291, -8.031], [-1.252, 2.136, -7.96], [-1.238, 0.455, -7.963], [-3.769, 2.275, -8.013], [-3.79, 5.184, -8.009], [-8.828, 2.946, -7.923], [-6.326, 2.396, -7.957], [-8.798, 4.612, -7.887], [-2.516, 5.079, -7.203], [0.001, 5.098, -7.169], [-5.039, 5.059, -7.131], [-5.038, 2.461, -7.172], [-7.536, 4.998, -7.131], [-2.521, 2.453, -7.142], [0.006, 2.437, -7.113], [-0.007, 0.109, -7.098], [-7.554, 2.544, -7.094], [-2.502, 3.77, -6.311], [0.004, 3.776, -6.312], [-5.014, 3.756, -6.261], [-7.572, 6.322, -6.278], [-5.071, 6.308, -6.204], [-7.5, 3.782, -6.172], [-5.047, 1.253, -6.212], [-2.534, 1.254, -6.182], [-0.008, 1.271, -6.126], [-1.257, 3.773, -5.387], [-3.76, 3.774, -5.384], [1.25, 3.786, -5.378], [-6.316, 6.304, -5.342], [-6.263, 3.768, -5.329], [-3.787, 6.294, -5.336], [-8.797, 3.786, -5.304], [-3.787, 1.258, -5.324], [-1.271, 1.259, -5.298], [-3.777, 5.03, -4.46], [-8.808, 5.048, -4.45], [-1.263, 5.03, -4.462], [-6.29, 5.037, -4.45], [-3.777, 2.525, -4.455], [-1.263, 2.522, -4.448], [-6.286, 2.513, -4.442], [-8.812, 2.525, -4.439], [1.251, 5.033, -4.446], [-7.553, 2.518, -3.561], [-7.553, 5.036, -3.561], [-5.036, 2.518, -3.561], [-5.036, 5.036, -3.561], [-2.518, 2.518, -3.561], [-2.518, 5.036, -3.561], [0.0, 0.0, -3.561], [0.0, 2.518, -3.561], [0.0, 5.036, -3.561], [-7.553, 3.777, -2.67], [-7.553, 6.294, -2.67], [-5.036, 3.777, -2.67], [-5.036, 6.294, -2.67], [-2.518, 3.777, -2.67], [-5.036, 1.259, -2.67], [0.0, 1.259, -2.67], [0.0, 3.777, -2.67], [-2.518, 1.259, -2.67], [-3.777, 6.294, -1.78], [-6.294, 3.777, -1.78], [-3.777, 1.259, -1.78], [-3.777, 3.777, -1.78], [-1.259, 1.259, -1.78], [-1.259, 3.777, -1.78], [-6.294, 6.294, -1.78], [-8.812, 3.777, -1.78], [1.259, 3.777, -1.78], [-6.294, 2.518, -0.89], [-6.294, 5.036, -0.89], [-3.777, 2.518, -0.89], [-3.777, 5.036, -0.89], [-1.259, 2.518, -0.89], [-1.259, 5.036, -0.89], [-8.812, 2.518, -0.89], [1.259, 2.518, -0.89], [1.259, 5.036, -0.89], [-2.518, 5.036, 0.0], [-5.036, 2.518, 0.0], [0.0, 5.036, 0.0], [-2.518, 2.518, 0.0], [0.0, 0.0, 0.0], [0.0, 2.518, 0.0], [-5.036, 5.036, 0.0], [-7.553, 2.518, 0.0], [-7.553, 5.036, 0.0], [-2.518, 6.294, 0.89], [-5.036, 3.777, 0.89], [-2.518, 1.259, 0.89], [-2.518, 3.777, 0.89], [0.0, 1.259, 0.89], [0.0, 3.777, 0.89], [-5.036, 6.294, 0.89], [-7.553, 3.777, 0.89], [-7.553, 6.294, 0.89], [-1.259, 3.777, 1.78], [-3.777, 1.259, 1.78], [1.259, 3.777, 1.78], [-1.259, 1.259, 1.78], [-6.294, 6.294, 1.78], [-8.812, 3.777, 1.78], [-3.777, 3.777, 1.78], [-3.777, 6.294, 1.78], [-6.294, 3.777, 1.78], [-1.259, 5.036, 2.67], [-3.777, 2.518, 2.67], [1.259, 5.036, 2.67], [-1.259, 2.518, 2.67], [-8.812, 2.518, 2.67], [1.259, 2.518, 2.67], [-3.777, 5.036, 2.67], [-6.294, 2.518, 2.67], [-6.294, 5.036, 2.67], [0.0, 2.518, 3.561], [0.0, 5.036, 3.561], [-7.553, 5.036, 3.561], [0.0, 0.0, 3.561], [-5.036, 5.036, 3.561], [-7.553, 2.518, 3.561], [-2.518, 2.518, 3.561], [-2.518, 5.036, 3.561], [-5.036, 2.518, 3.561], [-7.544, 3.775, 4.393], [-0.005, 1.261, 4.398], [-5.007, 3.777, 4.427], [-2.537, 1.258, 4.432], [-2.537, 6.292, 4.463], [-2.488, 3.776, 4.472], [-5.042, 6.293, 4.493], [-7.555, 6.294, 4.502], [0.007, 3.777, 4.508], [-6.271, 3.777, 5.232], [-8.811, 3.782, 5.231], [-1.266, 1.258, 5.255], [-3.831, 1.272, 5.34], [-3.716, 3.771, 5.346], [-3.789, 6.305, 5.396], [-6.302, 6.29, 5.418], [1.263, 3.781, 5.439], [-1.247, 3.764, 5.431], [-6.279, 2.6, 6.197], [-6.293, 4.934, 6.22], [-8.811, 2.599, 6.214], [-8.802, 4.947, 6.236], [-3.774, 2.513, 6.255], [1.259, 5.129, 6.255], [-1.252, 2.427, 6.254], [-3.764, 5.004, 6.31], [-1.282, 5.09, 6.316], [-7.531, 2.924, 6.958], [-7.548, 4.56, 7.018], [0.026, 2.059, 7.029], [0.007, 0.483, 7.032], [-5.058, 4.672, 7.072], [0.015, 5.5, 7.081], [-5.036, 2.836, 7.056], [-2.514, 2.091, 7.077], [-2.541, 5.057, 7.24], [-5.319, 1.665, 8.866], [-6.782, 5.316, 8.825], [-0.959, 4.76, 8.93], [-4.254, 4.179, 9.017], [-8.024, 2.75, 8.991], [0.485, 2.538, 9.069], [1.877, 5.123, 9.066], [-2.231, 2.398, 9.198], [-6.346, 3.497, 10.914], [-5.061, 6.051, 10.924], [-2.679, 4.776, 11.211], [-7.884, 5.903, 11.252], [-3.982, 2.252, 11.285], [-9.119, 3.384, 11.369], [-1.764, 0.738, 11.521], [-0.526, 3.199, 11.528], [-6.056, 1.742, 13.06], [-4.762, 4.238, 13.036], [-6.236, 6.616, 13.449], [-2.437, 2.899, 13.454], [-1.187, 5.418, 13.406], [-7.491, 4.116, 13.453], [-0.149, 1.487, 13.751], [1.126, 3.997, 13.797], [-3.217, 4.955, 15.265], [-4.465, 2.486, 15.274], [-7.173, 2.326, 15.6], [-0.882, 3.593, 15.622], [-2.155, 1.068, 15.613], [-5.92, 4.849, 15.614], [-7.382, 7.215, 15.937], [-8.62, 4.749, 15.949], [-2.892, 3.169, 17.431], [-1.643, 5.687, 17.464], [-5.584, 3.056, 17.765], [0.669, 4.31, 17.799], [-0.586, 1.768, 17.773], [-4.327, 5.57, 17.767], [-7.052, 5.477, 18.162], [-8.304, 2.939, 18.118]]}}], "notes_on_the_results": {"notes": ["the search could add or remove atoms at the chemical potentials given, as if from a reservoir, and the interface energy includes what that gained; had the two crystals been their only source, with pure elements left over, the same cells would give 5.12 J/m², or less if those elements reacted in turn"]}, "run_times": ["structure search with the learned potential PET-MAD (217 atoms): 1,485 s on 16 vCPUs (AMD EPYC).", "r²SCAN relaxation in our DFT code (217 atoms): 575 s on 16 vCPUs (AMD EPYC).", "r²SCAN single point in our DFT code (217 atoms): 1,691 s on 16 vCPUs (AMD EPYC)."]}